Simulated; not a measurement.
{"formula": "YNpAs2", "space_group": "P4/mmm", "property": "plasma frequency and Fermi velocity", "method": {"name": "r²SCAN", "program": "The DFT code and BoltzTraP2 26.3.1", "known_error": "In our tests on 28 metals, its plasma frequencies missed the measured ones by 13% in the median and were mostly too high, most of all in the magnets Fe and FeSn, at 1.7 and 2.6 times the measured."}, "notes": ["BoltzTraP2 interpolated the bands from 1183 irreducible k-points. The sums over the Fermi surface are at 300 K, without spin–orbit coupling, averaged over magnetic domains. The plasma frequency is Drude's, unscreened. All electrons are taken to have one mean free path λ, which isn't calculated. Correlations that make electrons heavier are left out.", "In reality an actinide's 5f bands are much changed by spin–orbit coupling and by correlation, which are left out, so these figures are only a rough guide wherever those bands reach the Fermi level.", "These are the figures of the magnetic order that is given, and can change much with that order.", "The remaining notes are on the crystal's structure and ground state.", "A partly filled 5f shell has several states in r²SCAN, and a calculation can end in one that is up to 0.1 eV per atom above the lowest, with another gap and another ranking of the magnetic orders. In our tests, r²SCAN's volumes for metals with moments on uranium, plutonium or americium ran from 6% too small to 15% too large.", "The ground state's moments on neptunium are the spins alone, without the orbital moments that spin–orbit coupling brings. The real moments on neptunium, and their order, may be quite different, and in many such metals they vanish.", "DFT can miss strong correlation in the 5f bands of neptunium, so the real states at the Fermi level may be quite different.", "r²SCAN can give a metal moments that are too large, or that the real one lacks, and can choose the wrong order."], "caution": "The crystal's structure or ground state is in some doubt; see the notes after the results.", "values": {"plasma_frequency_eV": 1.71, "rms_fermi_velocity_1e5_m_per_s": 4.19, "resistivity_times_mean_free_path_1e-16_ohm_m2": 74.1, "lowest_plasma_frequency_eV": 1.66, "highest_plasma_frequency_eV": 1.74, "resistivity_times_mean_free_path_along_best_axis_1e-16_ohm_m2": 69.5, "resistivity_times_mean_free_path_along_worst_axis_1e-16_ohm_m2": 85.5}, "structure": {"cell": {"a": 4.167, "c": 5.888}, "sites": [["Y", "1a", 0, 0, 0], ["Np", "1d", 0.5, 0.5, 0.5], ["As", "1b", 0, 0, 0.5], ["As", "1c", 0.5, 0.5, 0]], "relaxed_in": "r²SCAN", "starting_structure": "a calculated one, made by putting other elements into a structure from the Materials Project or the Crystallography Open Database and relaxing it with the learned potential PET-OMat"}, "ground_state": {"method": "r²SCAN", "program": "dft", "energy_above_hull_meV_per_atom": 15, "magnetic_order": "antiferromagnetic"}, "notes_on_the_results": {"notes": ["The plasma frequency is 1.74 eV in the ab plane and 1.66 along c, with a root mean square of 1.71. On their own k-mesh, these sums have 0.16 states per eV and atom at the Fermi level.", "The resistivity times λ is 69.5 × 10⁻¹⁶ Ω m² in the ab plane and 85.5 along c, with a harmonic mean of 74.1.", "The remaining notes are on the crystal's structure and ground state.", "In its magnetic order, a distortion strains the crystal by up to 0.5%, which is averaged out in the structure that is given.", "Spin–orbit coupling takes the ground state's density of states at the Fermi level from 0.17 to 0.34 per eV per atom."]}, "run_times": {"this_property": ["r²SCAN single point with band energies, 8 runs (8 atoms, 432 k-points, spin-polarised): from 14 s (bands at 72 k-points) to 78 s (bands at 592 k-points) on 16 vCPUs, summing to 4.9 min.", "BoltzTraP2, band interpolation and Boltzmann transport, 4 runs (8 atoms, 10 bands): from 3 s (176 irreducible k-points) to 12 s (1,183 irreducible k-points) on 4 vCPUs (AMD EPYC), summing to 25 s.", "Together these used 80 vCPU-minutes."]}}